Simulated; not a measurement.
{"formula": "Pt5AlSn", "space_group": "P4/mmm", "property": "electric field gradients and quadrupole couplings", "method": {"name": "r²SCAN", "program": "dft", "known_error": "These runs use's own PAW data, which differ from the ground state's."}, "notes": ["The gradients are for atoms at rest. Vzz is the tensor's principal value of largest size. A coupling is the size of eQVzz/h, for the isotope's tabulated quadrupole moment Q (Stone, IAEA, INDC(NDS)-0833, 2021). A site's number counts its element's sites in the structure's order.", "Spin–orbit coupling is left out, which can move the gradients at and beside Pt and Sn. In our tests it moved some heavy elements' by next to nothing, and Bi's in Bi₂Se₃ by over half."], "caution": "Some of these results are doubtful; see the notes after them.", "values": {"sites": {"Pt1": {"Vzz_1e21_V_per_m2": -9.83, "asymmetry": 0.0, "Vzz_axis": "along c"}, "Pt2": {"Vzz_1e21_V_per_m2": 11.3, "asymmetry": 0.7, "Vzz_axis": "along c"}, "Al": {"Vzz_1e21_V_per_m2": -0.54, "asymmetry": 0.0, "isotope": "27Al", "quadrupole_coupling_size_MHz": 1.9, "highest_NQR_line_MHz": 0.57}, "Sn": {"Vzz_1e21_V_per_m2": -7.29, "asymmetry": 0.0}}}, "structure": {"cell": {"a": 3.93, "c": 7.573}, "sites": [["Pt", "1a", 0, 0, 0], ["Pt", "4i", 0, 0.5, 0.2506], ["Al", "1c", 0.5, 0.5, 0], ["Sn", "1b", 0, 0, 0.5]], "relaxed_in": "r²SCAN", "starting_structure": "a guess, made by putting other elements into a known structure and scaling its cell"}, "ground_state": {"method": "r²SCAN", "program": "dft", "energy_above_hull_meV_per_atom": 44, "magnetic_order": "none"}, "notes_on_the_results": {"notes": ["By Löwdin's projections in the DFT code, Pt1's d orbitals hold 9.02 electrons, and dxy + dx²−y² − (dxz + dyz)/2 − dz² is +0.03, with z along the axis of Vzz; Pt2's d orbitals hold 9.04 electrons, and dxy + dx²−y² − (dxz + dyz)/2 − dz² is −0.07, with z along the axis of Vzz. These counts move charge from anions to cations, so they compare only between sites with like neighbours, and to about 0.03 electron. A positive imbalance makes Vzz more positive, but uneven p orbitals, which aren't counted, often outweigh it.", "The gradient at Pt1 and Pt2 is what is left of large parts that cancel.", "At Al and Sn, a coarser mesh of k-points may change the gradient by up to a quarter, or by 0.04 × 10²¹ V/m² where it is small.", "We haven't compared a gradient at Pt1 and Pt2 with measurement, so the known error doesn't cover it."]}, "run_times": {"this_property": ["r²SCAN single point with electric field gradients (7 atoms, 3,388 k-points): 49 s on 4 vCPUs (Intel Xeon).", "r²SCAN single point with electric field gradients on a coarser k-mesh as a check (7 atoms, 1,536 k-points): 37 s on 4 vCPUs (Intel Xeon).", "r²SCAN single point (7 atoms, 810 k-points): 19 s on 4 vCPUs (AMD EPYC).", "Together these used 7.0 vCPU-minutes."]}}